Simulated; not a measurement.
{"formula": "La2Rh3Bi2", "space_group": "I2_13", "property": "Bader charges", "method": {"name": "r²SCAN, with Bader's analysis of the density", "program": "our DFT code", "known_error": "In our tests on over 100 crystals, our DFT code's and VASP's mean charges of an element differed by 0.01 e in the median, and by about 0.3 e at most, in perchlorates, where our DFT code's match a calculation with all the electrons."}, "notes": ["A Bader charge is not an oxidation state: in a salt it's usually smaller, and in an alloy it also counts how the atoms share the space.", "Our own script averages the atoms' charges, and gives any maximum of the density on a bond between two like atoms of a non-metal or metalloid to those atoms.", "Electrons between the atoms, as in an electride, count as an atom's unless the density has a maximum there.", "The values leave out spin–orbit coupling."], "structure": {"cell": {"a": 8.842}, "sites": [["La", "8a", 0.0105, 0.0105, 0.0105], ["Rh", "12b", 0.2213, 0, 0.25], ["Bi", "8a", 0.2929, 0.2929, 0.2929]], "relaxed_in": "r²SCAN", "starting_structure": "a calculated one from the Alexandria database"}, "values": {"mean_charges_e": {"La": 1.5, "Rh": -0.79, "Bi": -0.3}, "mean_basin_volumes_Å3": {"La": 22.6, "Rh": 21.5, "Bi": 31.6}}, "ground_state": {"method": "r²SCAN", "program": "our DFT code", "energy_above_hull_meV_per_atom": 0, "magnetic_order": "none"}, "run_times": {"this_property": ["Our DFT code, r²SCAN single point with Bader charges (14 atoms, 256 k-points): 40 s on 4 vCPUs (AMD EPYC)."]}}